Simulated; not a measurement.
{"formula": "Si3N4", "space_group": "P31c", "property": "point defect", "of": {"defect": "interstitial As"}, "method": {"name": "r²SCAN supercell at one k-point, searched from several starting structures in PBEsol, corrected for its size, and set against HSE06's band edges, with the energies of the states that are stable or nearly so from a larger supercell of 168 atoms", "program": "VASP 6.6.1, with our DFT code for the band edges and the permittivity, and pydefect 0.10.1 for the correction", "known_error": "This sort of defect wasn't checked systematically, but donors' levels deeper than 0.1 eV were 0.4 eV from measured ones on average, and anion vacancies' 0.6 eV; formation energies were 0.5 eV off for Schottky and Frenkel pairs, nearly all in halides, and a like calculation of neutral oxygen vacancies was 0.8 eV off; those tests had no larger supercell."}, "notes": ["Charges from +3 to −3 were calculated, in a supercell of 84 atoms whose images lie 9.6 Å apart. There, at one mean-value k-point, away from Γ, VASP relaxed 40 defect structures with PBEsol, and then, with r²SCAN, the best at each charge that the defect held. A relaxation stops, often at its first step in the second functional, once it is predicted to gain under 4 meV more in the first or 8 meV in the second, and that gain is counted. One that runs out of steps may have up to 50 meV left. The size correction (after Kumagai and Oba) uses a static permittivity of 7.6 to 7.8 by axis.", "The remaining notes are on the crystal's structure and ground state.", "The gap in r²SCAN is typically 20 to 30% too narrow, by our tests."], "caution": "Some of these results are doubtful; see the notes after them.", "values": {"host_band_gap_eV": 6.13, "stable_charges": [3, 2, 1, 0, -1, -2, -3], "further_charges_may_be_stable": true, "transition_levels": [{"charges": "+3/+2", "above_valence_band_eV": 0.81, "below_conduction_band_eV": 5.32}, {"charges": "+2/+1", "above_valence_band_eV": 2.13, "below_conduction_band_eV": 4.01}, {"charges": "+1/0", "above_valence_band_eV": 2.73, "below_conduction_band_eV": 3.4}, {"charges": "0/-1", "above_valence_band_eV": 3.53, "below_conduction_band_eV": 2.6}, {"charges": "-1/-2", "above_valence_band_eV": 4.95, "below_conduction_band_eV": 1.18}, {"charges": "-2/-3", "above_valence_band_eV": 5.23, "below_conduction_band_eV": 0.9}], "formation_energy_with_fermi_level_at_valence_band_top_eV": {"+3": 0.07, "+2": 0.88, "+1": 3.01, "0": 5.74, "-1": 9.27, "-2": 14.23, "-3": 19.46}, "formation_energy_with_fermi_level_in_mid_gap_eV": 5.74, "growth_for_these_energies": {"favours_the_defect": "most", "chemical_potentials_from_elements_at_0_K_eV": {"As": 0.0}, "in_equilibrium_with": ["elemental As"]}, "unpaired_electrons": {"+3": 0, "+2": 1, "+1": 0, "0": 1, "-1": 0, "-2": 1, "-3": 0}, "capture_of_a_carrier": {"charge_before": 1, "captures": "electron", "zero_phonon_line_eV": 3.4, "relaxation_energy_eV": 1.37, "mean_phonon_energy_meV": 63, "huang_rhys_factor": 21.8, "classical_barrier_to_nonradiative_capture_eV": 0.75, "emission_peak_if_radiative_eV": 2.03, "emission_width_at_300_K_eV": 0.76}}, "structure": {"cell": {"a": 7.752, "c": 5.62}, "sites": [["Si", "6c", 0.082, 0.5125, 0], ["Si", "6c", 0.0863, 0.8329, 0.2921], ["N", "2a", 0, 0, 0.2927], ["N", "2b", "1/3", "2/3", 0.9444], ["N", "6c", 0.0034, 0.6852, 0.0386], ["N", "6c", 0.0455, 0.3902, 0.2727]], "relaxed_in": "r²SCAN", "starting_structure": "a calculated one from the Materials Project"}, "ground_state": {"method": "r²SCAN", "program": "our DFT code", "energy_above_hull_meV_per_atom": 0, "magnetic_order": "none"}, "notes_on_the_results": {"notes": ["Aligned by the mean electrostatic potential, HSE06's valence-band top lies 0.70 eV below r²SCAN's, and its conduction-band bottom 0.10 eV above r²SCAN's, whose gap is 5.33 eV with the supercell's settings. Unless it is said below, a deep level stays put while those edges move, so its depth changes by that edge's shift.", "With r²SCAN, VASP also relaxed the states that are stable or nearly so in a larger supercell, of 168 atoms whose images lie 13.4 Å apart, and corrected them likewise. That changed their energies by +0.03 eV at +3, 0.00 eV at +2, −0.02 eV at +1, 0.00 eV at 0, +0.05 eV at −1, +0.06 eV at −2 and +0.08 eV at −3. The results include those changes, while the structures, the relaxation that follows a capture and any other state's energy are the first cell's. Counting from the valence-band top, the first cell alone gave (+3/+2) at 0.84 eV; (+2/+1) at 2.15 eV; (+1/0) at 2.71 eV; (0/−1) at 3.48 eV; (−1/−2) at 4.95 eV; (−2/−3) at 5.21 eV.", "At a charge of −3, it has 3 Si at 2.29 to 2.47 Å and 4 N at 2.71 to 2.79 Å, and one N atom has moved 0.7 Å away from it. At a charge of −2, with one unpaired electron and 60% of the atoms' spin on one As, it has 3 Si at 2.54 Å and 9 N at 2.55 to 3.10 Å. At a charge of −1, it has 1 N at 2.03 Å. At a charge of 0, with one unpaired electron and 65% of the atoms' spin on one As, it has 1 N at 2.01 Å. At a charge of +1, it has 2 N at 2.01 to 2.24 Å.", "At a charge of +1 the defect can capture an electron from the conduction-band bottom, which frees 3.40 eV. The atoms then move, by 2.7 amu^½ Å in mass-weighted distance, and give 1.37 eV to phonons, so the emission peaks at 2.03 eV. Of that relaxation, 0.23 eV is the correction for the cell's size, mostly for the ions' polarisation beyond it. The motion and its forces are only those within the cell. By the forces that set off that motion, the phonons' mean energy is 63 meV, and so the Huang–Rhys factor is 22. That makes the band 0.69 eV wide at half its height in the cold, and 0.76 eV at 300 K. The two states' parabolas cross 0.75 eV up, which is the classical barrier to capture without light. Any error in HSE06's gap passes into these energies. Stiff modes rule the phonons' mean energy, so the Huang–Rhys factor is a lower bound. The electron is taken from its band's edge, though by this method it first traps itself in this crystal, by 0.36 eV, which would lower the zero-phonon line by as much. In our tests in GaN, this method's emission peaks were 0.15 to 0.9 eV too low.", "The search stops at a charge of +3, though the defect has more electrons to lose. So a level may be missing, and the formation energy too high where the Fermi level is low.", "The size correction reaches 2.9 eV in the first supercell, so the energy at a charge of +3 is less sure. Its structure at a charge of +3 and +2 isn't described here, and may differ by bonds that are broken or made. Each charge's spin was chosen at a k-point that splits degenerate levels, and in PBEsol unless another came close there, so a higher one may be the true one. Only its likeliest places were calculated, so a lower one may have been missed. Only the nearest neighbours are listed, so longer bonds may be left out. HSE06 often makes so wide a gap too narrow, by a few tenths of an eV or, in the widest, by over 2 eV, so levels may lie further from one edge or both than is given, and one just inside the true gap may be missed. The edges' error also passes into the formation energies of charged states, and of those with a shallow or localised carrier.", "Another form of this crystal is 3 meV per atom lower, so this one may be unstable to a distortion that this supercell can't hold.", "The functionals r²SCAN, HSE06 and DD-RSH-CAM agree that this defect can turn positive (a donor level) or negative (an acceptor level), and that it is stable at a charge of +3, +2, +1, 0, −1, −2 and −3. A level counts here however deep it is, and needn't dope the crystal. Further charges may be stable in each. Of the levels that can be compared, (+3/+2) differs most: r²SCAN, HSE06 and DD-RSH-CAM put it 13%, 11% and 16% of the way up their gaps, and differ by 5% of the gap. These results aren't independent: each hybrid starts from r²SCAN's structures and spins and tries no other charge, and r²SCAN takes HSE06's band edges.", "Across a series of dopants between the atoms in this crystal, r²SCAN, HSE06 and DD-RSH-CAM agree on the trend of the levels that all three give as values. Among 6 dopants, 23 pairs of those levels have the same charges and lie at least 5% of the gap apart in some functional, and all three put 23 of these pairs in the same order. That leaves out any level that one of them doesn't settle, on which they may agree less. On whether a dopant can turn positive, negative, both or neither anywhere in the gap, they agree for 6 of the 6 whose stable charges all three give."]}, "run_times": {"this_property": ["Our DFT code, r²SCAN single point (28 atoms, 36 k-points): 8 s on 4 vCPUs (AMD EPYC).", "Our DFT code, HSE06 single point with band energies (28 atoms, 24 k-points, bands at 1 k-point): 51 s on 16 vCPUs (AMD EPYC).", "Our DFT code, r²SCAN single point with band energies (28 atoms, 80 k-points, bands at 4 k-points): 10 s on 4 vCPUs (AMD EPYC).", "Our DFT code, r²SCAN DFPT Γ-point phonons, permittivity and Born charges with their ground state (28 atoms, 36 k-points, further k-points of its own for the field's response): 52 s on 16 vCPUs (AMD EPYC).", "pydefect, finite-size charge corrections, 51 runs: 2 to 5 s each on 4 vCPUs, summing to 2.0 min.", "Its runs, timed or not, include those on the perfect crystal, and any on an element, but not those behind its hull of competing phases."]}}